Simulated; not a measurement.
{"formula": "BaMg9Au3", "space_group": "C2/m", "property": "orbital make-up of the electronic states", "method": {"name": "r²SCAN, with Löwdin's projections of the states", "program": "our DFT code", "known_error": "In our tests on 61 crystals, our DFT code and VASP agreed within 0.05 eV on a centre and 1 point on a share nine times in ten, but another choice of orbitals often changes a share by 10 to 60% of itself, and typically moves a centre by 0.1 eV, or by 0.3 for an early metal's d and 0.7 for a metal's p."}, "notes": ["Our DFT code projects the states on free atoms' orbitals, made orthogonal by Löwdin's method, and our own script averages over energy, so counts and shares are approximate.", "A shell's centre is the mean energy of the middle 80% of its filled states, over all its element's atoms, and its marks are the means around their 10% and 90% points. Its count includes its share of the bonds, so a formally empty shell has one too.", "Energies are from the Fermi level, and states are counted down to −12 eV, or −17 for Ba 5p. A shell may have gaps between its marks, so its centre is a mean and needn't be a level. Weight in a distant band can pull a mark far out, and the centre too.", "Densities of states are of both spins, and are converged to about 5%, except beside narrow peaks and in dips. Those at the Fermi level are averaged over about 0.1 eV, so beside a steep edge they take in its tail.", "The empty d shell of Ba is projected on for the shares, and not for the counts.", "The d shell of Ba is wide enough to take in part of the neighbours' states, so its weight at the Fermi level can be too high.", "These states are calculated without spin–orbit coupling, which would split Au 5d and Ba 5p."], "caution": "Some of these results are doubtful; see the notes after them.", "structure": {"cell": {"a": 5.645, "b": 14.567, "c": 7.373, "beta": 109.02}, "sites": [["Ba", "2a", 0, 0, 0], ["Mg", "2c", 0, 0, 0.5], ["Mg", "8j", 0.0905, 0.386, 0.2216], ["Mg", "8j", 0.1504, 0.1812, 0.3379], ["Au", "2d", 0, 0.5, 0.5], ["Au", "4e", 0.25, 0.25, 0]], "relaxed_in": "r²SCAN", "starting_structure": "a calculated one from the Alexandria database"}, "values": {"filled_shells": {"Ba 5p": {"electrons_per_atom": 6.0, "centre_eV": -13.65, "lower_mark_eV": -13.7, "upper_mark_eV": -13.6}, "Au 5d": {"electrons_per_atom": 9.8, "centre_eV": -4.96, "lower_mark_eV": -5.8, "upper_mark_eV": -3.9}}, "states_at_the_fermi_level_per_eV_per_atom": 0.46, "mean_states_per_eV_per_atom_in_ranges_from_the_fermi_level": {"−1.5 to 0 eV": 0.41, "−0.3 to 0 eV": 0.48, "0 to 0.3 eV": 0.44, "0 to 1.5 eV": 0.35}, "shares_at_the_fermi_level_percent": {"Ba 5d": 25, "Au 5d": 4, "the rest": 71}, "states_at_the_fermi_level_per_eV_per_atom_of_its_element": {"Ba 5d": 1.5, "Au 5d": 0.076}}, "ground_state": {"method": "r²SCAN", "program": "our DFT code", "energy_above_hull_meV_per_atom": 86, "magnetic_order": "none"}, "notes_on_the_results": {"notes": ["Within 1.5 eV of the Fermi level the density of states, per eV and atom and averaged over about 0.1 eV, is highest (0.48) at −0.15 eV. Within 1.5 eV of the Fermi level it is lowest (0.28) at +1.30 eV.", "The rest of the states lies in shells that aren't named, such as most elements' outer s, or in no orbital, as between the atoms. At the Fermi level it is so large that the named shells are a poor description. Most metals' empty p shells aren't projected on, so their neighbours' counts and shares take in part of that weight."]}, "run_times": {"this_property": ["Our DFT code, r²SCAN single point with density of states, 2 runs (13 atoms, 245 k-points, 1,690-point k-mesh for the density of states): 60 to 86 s each on 16 vCPUs.", "Of these, the runs added for the analysis of the shells (methods run: r²SCAN) used 16 vCPU-minutes.", "Of these, the runs added for the analysis of the Fermi level (methods run: r²SCAN) used 23 vCPU-minutes.", "A calculation may also rest on runs that weren't added for it."]}}